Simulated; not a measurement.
{"material": "amorphous Mg₀.₆Ti₀.₄O₁.₄ on Si", "family": "amorphous insulators on silicon, germanium and other cubic channels", "design": {"channel": "Si", "host": "Mg", "guest": "Ti", "share": 0.4, "nitrogen": 0}, "what": "one cell of amorphous Mg₀.₆Ti₀.₄O₁.₄", "formula": "Mg30Ti20O70", "method": "Quenched from the melt with the learned potential PET-MAD, which also gave the vibrations, and relaxed with its cell in r²SCAN (our DFT code). The gap with vibrations is from one snapshot, so its difference from the gap at rest is noisy. A gap is at Γ. It passes over one filled level for every 20 anions, and up to as many empty ones that are spread over fewer than ten atoms. The optical permittivity is from r²SCAN in VASP.", "check_against_measurements": {"summary": "This method failed its check, against internal photoemission from one group on 12 channels and photoemission from seven groups on silicon. Between channels, a change in the insulator's conduction edge over the channel's valence edge was 0.68 eV off (root mean square), where 0.5 was allowed and predicting no change gives 0.70. A change of insulator was 0.69 eV off for electrons, against 0.64, and 0.87 for holes, against 0.92. Without silica, both were about twice as far off as predicting no change. Against internal photoemission, the conduction edges of insulators other than silica lay 0.5 eV too low on silicon, on average, and 0.5 eV too high on germanium. Barriers for holes were 0.7 eV too high on average, and Al₂O₃'s and HfO₂'s on silicon 0.9 to 2.3 eV too high. Nine of the alloy channels weren't compared, SiGe among them. The channel's gap, which the barrier for electrons subtracts, is unchecked, as are the density, the permittivity and the bonds.", "properties": {}}, "caveats": ["By our own rule, a cell is partly crystallised if its cations' strongest Bragg peak is over half a perfect crystal's. Glassy ones have 0.15 to 0.4 of it, and some lie between.", "The hybrid's gaps of these glasses can miss those of real films by about 2 eV either way. Silica's is 9.9 eV against a measured 8.9 (Afanas'ev and Stesmans, 2000)."], "quench_ps": 14.7, "partly_crystallised": false, "density_g_cm3": 3.162, "optical_permittivity_zz": 3.556, "gap_ev": {"r2scan": 4.028, "hse06": 5.299, "dielectric_dependent_pbe0": 6.392, "dielectric_dependent_pbe0_with_vibrations": 5.954}, "cations": {"Mg": {"anions_around": 4.767, "median_bond_angstrom": 2.027}, "Ti": {"anions_around": 5.05, "median_bond_angstrom": 1.886}}, "largest_force_left_ev_angstrom": 0.02, "structure_from_learned_potential": {"lattice_angstrom": [[11.403, 0.0, 0.0], [0.0, 11.403, 0.0], [0.0, 0.0, 11.403]], "sites_fractional": [["O", 0.6878, 0.7226, 0.1828], ["O", 0.002, 0.4267, 0.9387], ["Ti", 0.7831, 0.3913, 0.602], ["O", 0.1806, 0.2713, 0.9968], ["O", 0.5645, 0.5748, 0.0412], ["Mg", 0.6531, 0.1197, 0.618], ["Mg", 0.0292, 0.7111, 0.1737], ["O", 0.8276, 0.4866, 0.1651], ["O", 0.8081, 0.9399, 0.3195], ["Ti", 0.9639, 0.2551, 0.4602], ["O", 0.3662, 0.1636, 0.5016], ["O", 0.7876, 0.3504, 0.4446], ["Mg", 0.634, 0.8287, 0.5457], ["O", 0.8467, 0.4518, 0.7692], ["Mg", 0.5024, 0.1321, 0.8653], ["O", 0.0876, 0.9375, 0.393], ["Mg", 0.284, 0.4383, 0.772], ["O", 0.7052, 0.2712, 0.6846], ["O", 0.7807, 0.5565, 0.5839], ["Mg", 0.096, 0.2365, 0.1491], ["Mg", 0.3303, 0.1645, 0.0537], ["Ti", 0.4789, 0.0723, 0.4181], ["Mg", 0.1269, 0.0334, 0.5578], ["Mg", 0.6592, 0.8847, 0.8138], ["Mg", 0.4711, 0.6603, 0.735], ["O", 0.9403, 0.3232, 0.6118], ["O", 0.7334, 0.9684, 0.6004], ["O", 0.1458, 0.4215, 0.169], ["Mg", 0.6691, 0.5545, 0.1873], ["O", 0.2905, 0.9988, 0.0958], ["Ti", 0.3588, 0.1701, 0.6607], ["O", 0.9364, 0.8053, 0.5407], ["O", 0.5173, 0.7859, 0.8517], ["Ti", 0.8576, 0.8822, 0.6588], ["O", 0.2981, 0.5887, 0.6918], ["Mg", 0.5465, 0.2398, 0.1719], ["Ti", 0.5751, 0.4198, 0.9404], ["O", 0.9244, 0.2581, 0.1489], ["O", 0.5382, 0.5104, 0.8064], ["O", 0.1073, 0.6193, 0.0364], ["Mg", 0.5421, 0.3654, 0.7003], ["Mg", 0.5994, 0.7483, 0.0316], ["Ti", 0.4019, 0.5467, 0.0558], ["Mg", 0.8825, 0.6504, 0.4838], ["O", 0.0311, 0.8312, 0.9529], ["Ti", 0.1831, 0.186, 0.8493], ["O", 0.9682, 0.0139, 0.6258], ["O", 0.5983, 0.4183, 0.5479], ["O", 0.746, 0.0661, 0.1312], ["O", 0.5377, 0.0674, 0.2677], ["Mg", 0.7148, 0.1037, 0.3143], ["O", 0.6606, 0.0609, 0.8783], ["Ti", 0.9715, 0.3507, 0.785], ["Mg", 0.1125, 0.4932, 0.3631], ["Ti", 0.1276, 0.7181, 0.9036], ["O", 0.9881, 0.371, 0.3499], ["O", 0.3518, 0.543, 0.2082], ["O", 0.7154, 0.8662, 0.9788], ["O", 0.5104, 0.132, 0.0431], ["O", 0.3721, 0.7947, 0.3044], ["Mg", 0.8539, 0.4924, 0.9913], ["Mg", 0.8006, 0.6171, 0.7513], ["O", 0.4967, 0.0978, 0.6942], ["Ti", 0.7907, 0.7814, 0.2873], ["O", 0.1372, 0.3351, 0.7741], ["O", 0.0945, 0.0668, 0.8986], ["O", 0.2085, 0.1126, 0.6881], ["O", 0.6097, 0.164, 0.4576], ["O", 0.5121, 0.7015, 0.5689], ["O", 0.0739, 0.6738, 0.7579], ["Ti", 0.1686, 0.6548, 0.6268], ["O", 0.7377, 0.7695, 0.6996], ["O", 0.2432, 0.8218, 0.8948], ["O", 0.2233, 0.7798, 0.5436], ["Mg", 0.4219, 0.9535, 0.2028], ["Mg", 0.9198, 0.9798, 0.448], ["O", 0.9064, 0.2162, 0.8318], ["O", 0.2882, 0.4948, 0.9427], ["Mg", 0.9006, 0.0056, 0.1775], ["O", 0.3073, 0.0309, 0.3322], ["O", 0.6947, 0.2799, 0.2544], ["O", 0.8749, 0.1416, 0.3945], ["O", 0.3344, 0.1497, 0.8736], ["Ti", 0.865, 0.8082, 0.9664], ["Mg", 0.083, 0.7621, 0.4241], ["Mg", 0.3902, 0.7934, 0.4816], ["O", 0.4705, 0.3176, 0.3134], ["Ti", 0.6328, 0.0157, 0.0378], ["Mg", 0.2498, 0.2041, 0.3862], ["Mg", 0.733, 0.2388, 0.859], ["Mg", 0.1561, 0.9447, 0.0032], ["O", 0.7219, 0.7309, 0.427], ["O", 0.5573, 0.2882, 0.8566], ["O", 0.3766, 0.3236, 0.6897], ["Ti", 0.3299, 0.3796, 0.2554], ["Mg", 0.9607, 0.0572, 0.7953], ["O", 0.501, 0.9309, 0.4818], ["O", 0.6205, 0.5022, 0.3397], ["Mg", 0.6251, 0.5908, 0.4927], ["O", 0.3653, 0.7051, 0.0644], ["O", 0.871, 0.9118, 0.8214], ["O", 0.273, 0.2337, 0.21], ["O", 0.0695, 0.5923, 0.5128], ["O", 0.1646, 0.829, 0.1738], ["Mg", 0.3958, 0.8451, 0.9597], ["Ti", 0.8506, 0.3488, 0.2432], ["O", 0.8989, 0.83, 0.1273], ["O", 0.4633, 0.3803, 0.0711], ["O", 0.2511, 0.3885, 0.3858], ["Ti", 0.615, 0.3551, 0.3968], ["O", 0.8379, 0.6568, 0.925], ["O", 0.1022, 0.1779, 0.4636], ["Ti", 0.1765, 0.9727, 0.2551], ["Ti", 0.282, 0.708, 0.2149], ["Ti", 0.142, 0.4465, 0.0165], ["O", 0.7239, 0.3833, 0.9688], ["O", 0.0681, 0.0593, 0.1757], ["O", 0.5188, 0.8976, 0.0734], ["O", 0.1587, 0.6485, 0.2994], ["O", 0.9321, 0.7013, 0.3213]]}, "structure_after_r2scan": {"lattice_angstrom": [[11.489, 0.062, -0.012], [0.062, 11.228, -0.036], [-0.012, -0.036, 11.425]], "sites_fractional": [["O", 0.6872, 0.7236, 0.183], ["O", 0.0032, 0.4205, 0.9379], ["Ti", 0.7849, 0.3921, 0.5968], ["O", 0.1841, 0.2638, 0.9904], ["O", 0.5639, 0.5803, 0.0363], ["Mg", 0.6628, 0.1184, 0.6116], ["Mg", 0.0276, 0.7007, 0.1848], ["O", 0.8312, 0.4907, 0.17], ["O", 0.8039, 0.9426, 0.3188], ["Ti", 0.9744, 0.2521, 0.4594], ["O", 0.371, 0.1681, 0.4935], ["O", 0.7866, 0.3669, 0.4367], ["Mg", 0.6325, 0.8357, 0.5448], ["O", 0.8479, 0.4532, 0.7628], ["Mg", 0.5074, 0.1412, 0.8591], ["O", 0.0607, 0.9225, 0.396], ["Mg", 0.2756, 0.4425, 0.7651], ["O", 0.7065, 0.2735, 0.6774], ["O", 0.7592, 0.5569, 0.5873], ["Mg", 0.0991, 0.228, 0.1415], ["Mg", 0.3331, 0.1602, 0.0428], ["Ti", 0.4915, 0.0851, 0.418], ["Mg", 0.1317, 0.003, 0.5628], ["Mg", 0.6572, 0.8867, 0.8227], ["Mg", 0.4772, 0.6741, 0.7382], ["O", 0.941, 0.3224, 0.6066], ["O", 0.7521, 0.9688, 0.578], ["O", 0.1554, 0.4098, 0.165], ["Mg", 0.6696, 0.5543, 0.1831], ["O", 0.3039, 0.9905, 0.0688], ["Ti", 0.364, 0.1744, 0.655], ["O", 0.9397, 0.7748, 0.565], ["O", 0.5146, 0.7949, 0.8633], ["Ti", 0.8582, 0.8707, 0.6633], ["O", 0.3158, 0.5994, 0.6991], ["Mg", 0.5475, 0.2493, 0.1635], ["Ti", 0.589, 0.4338, 0.9342], ["O", 0.9303, 0.2603, 0.1554], ["O", 0.584, 0.5294, 0.7936], ["O", 0.1027, 0.6109, 0.0452], ["Mg", 0.545, 0.3728, 0.694], ["Mg", 0.5961, 0.754, 0.0345], ["Ti", 0.4016, 0.5439, 0.0565], ["Mg", 0.8542, 0.6504, 0.4859], ["O", 0.028, 0.8281, 0.9568], ["Ti", 0.1871, 0.1811, 0.8375], ["O", 0.9717, 0.9998, 0.6307], ["O", 0.5842, 0.4184, 0.5373], ["O", 0.745, 0.0711, 0.1317], ["O", 0.5274, 0.0767, 0.2641], ["Mg", 0.7169, 0.1108, 0.3064], ["O", 0.6615, 0.0636, 0.8757], ["Ti", 0.9704, 0.3514, 0.7831], ["Mg", 0.1214, 0.4912, 0.3816], ["Ti", 0.1295, 0.712, 0.9139], ["O", 0.9955, 0.374, 0.356], ["O", 0.3508, 0.5363, 0.2088], ["O", 0.7172, 0.8684, 0.9842], ["O", 0.5124, 0.1389, 0.0361], ["O", 0.3691, 0.7889, 0.3122], ["Mg", 0.8624, 0.493, 0.9983], ["Mg", 0.7512, 0.6065, 0.76], ["O", 0.5054, 0.1057, 0.6856], ["Ti", 0.7883, 0.7815, 0.2869], ["O", 0.1367, 0.3328, 0.7687], ["O", 0.1006, 0.061, 0.8888], ["O", 0.2182, 0.1079, 0.6776], ["O", 0.6231, 0.1674, 0.4524], ["O", 0.5065, 0.7132, 0.5705], ["O", 0.0888, 0.6575, 0.7694], ["Ti", 0.1862, 0.6716, 0.6415], ["O", 0.722, 0.7771, 0.7001], ["O", 0.2428, 0.8136, 0.8978], ["O", 0.2186, 0.8127, 0.5592], ["Mg", 0.4099, 0.9574, 0.2049], ["Mg", 0.8995, 0.9893, 0.459], ["O", 0.9051, 0.2139, 0.8261], ["O", 0.2876, 0.496, 0.9404], ["Mg", 0.8961, 0.9998, 0.1764], ["O", 0.2846, 0.0167, 0.3294], ["O", 0.696, 0.2865, 0.2486], ["O", 0.8738, 0.1505, 0.392], ["O", 0.3403, 0.1551, 0.8603], ["Ti", 0.8638, 0.8027, 0.9698], ["Mg", 0.072, 0.7484, 0.4388], ["Mg", 0.3861, 0.81, 0.4864], ["O", 0.4708, 0.3217, 0.3055], ["Ti", 0.6311, 0.0191, 0.0396], ["Mg", 0.2464, 0.189, 0.3828], ["Mg", 0.7351, 0.2403, 0.8532], ["Mg", 0.1522, 0.9444, 0.0084], ["O", 0.7141, 0.7351, 0.4261], ["O", 0.561, 0.3009, 0.8508], ["O", 0.3789, 0.3309, 0.6868], ["Ti", 0.3218, 0.3719, 0.2548], ["Mg", 0.9605, 0.0505, 0.7975], ["O", 0.5048, 0.9396, 0.4791], ["O", 0.6131, 0.513, 0.334], ["Mg", 0.6081, 0.5953, 0.49], ["O", 0.3647, 0.7068, 0.0734], ["O", 0.8677, 0.9064, 0.8243], ["O", 0.2774, 0.2214, 0.2057], ["O", 0.1116, 0.5901, 0.5284], ["O", 0.164, 0.825, 0.1755], ["Mg", 0.3886, 0.8586, 0.9714], ["Ti", 0.8538, 0.3518, 0.2501], ["O", 0.8986, 0.8213, 0.1334], ["O", 0.4722, 0.3861, 0.0612], ["O", 0.2491, 0.3743, 0.3879], ["Ti", 0.6123, 0.364, 0.3884], ["O", 0.827, 0.653, 0.9263], ["O", 0.1025, 0.1585, 0.4626], ["Ti", 0.1514, 0.9594, 0.2696], ["Ti", 0.2815, 0.7025, 0.2214], ["Ti", 0.1453, 0.4398, 0.0137], ["O", 0.731, 0.3859, 0.9698], ["O", 0.0643, 0.0494, 0.1666], ["O", 0.5231, 0.9038, 0.0849], ["O", 0.1549, 0.6443, 0.3051], ["O", 0.9257, 0.6942, 0.3328]]}, "run_times": ["r²SCAN and HSE06 on the channel's crystal in our DFT code (8 atoms): 26 s on 16 vCPUs (Intel Xeon).", "melt, quench and vibrations of the glass with PET-MAD, 6 runs (120 atoms): 4,976 to 8,808 s each on 4 vCPUs (AMD EPYC).", "r²SCAN relaxation of the glass in our DFT code, 6 runs (120 atoms): 245 to 860 s each on 16 vCPUs (AMD EPYC, Intel Xeon).", "levels of the glass in our DFT code, once with HSE06 and twice with dielectric-dependent PBE0, 6 runs (120 atoms): 356 to 1,437 s each on 16 vCPUs (AMD EPYC, Intel Xeon).", "melt and quench of the insulator on the channel with PET-MAD, 10 runs (236 atoms): 998 to 1,651 s each on 16 vCPUs (AMD EPYC, Intel Xeon).", "r²SCAN relaxation of the stack in our DFT code, 10 runs (236 atoms): 162 to 454 s each on 16 vCPUs (Intel Xeon)."]}